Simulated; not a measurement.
{"formula": "KHgSbS3", "space_group": "C2/c", "property": "refractive index and optical absorption", "method": {"name": "r²SCAN+rVV10 by independent particles, moved to HSE06's gap, without excitons, local fields, phonons or spin–orbit coupling", "program": "dft", "known_error": "In our tests on 54 crystals with direct gaps over 1.2 eV, it missed the refractive index measured below the gap by 3% on average, while Abbe numbers were about a quarter too high, and absorption near the edge was often only half the measured."}, "notes": ["Local fields, which are strong in a molecule or a molecular ion, would lower the index most along its bonds, and can halve the birefringence. If p, d or f levels of Hg and Sb form a band edge, spin–orbit coupling mixes them, which can brighten a weak or forbidden transition, though not one that parity forbids, and can shrink the spread between polarisations.", "The onsets share the error of HSE06's gap. In our tests on 150 semiconductors to which it gave 1 to 4 eV, HSE06 missed the measured gap by 0.3 eV on average, and was up to about 1 eV too narrow in ionic ones.", "Coordinates of k are in the reciprocal axes of the conventional cell.", "The remaining notes are on the crystal's structure and ground state.", "The gap in r²SCAN+rVV10 is typically 20 to 30% too narrow, by our tests."], "values": {"refractive_index_at_long_wavelengths": 2.47, "electronic_permittivity": 6.12, "refractive_index_at_589_nm": 2.68, "refractive_index_at_589_nm_by_polarisation": {"along b": 2.59, "at 26° from c": 2.72, "at 11° from a": 2.73}, "birefringence_at_long_wavelengths": 0.145, "birefringence_at_589_nm": 0.14, "abbe_number": 8.0, "onset_of_direct_absorption_at_1_per_μm_eV": 2.82, "onset_above_band_gap_eV": 0.26, "onset_of_direct_absorption_at_10_per_μm_eV": 3.15, "direct_absorption_at_589_nm_per_μm": 0, "efficiency_of_an_ideal_solar_cell_0.5_μm_thick_by_direct_absorption_percent": 6.1}, "structure": {"cell": {"a": 9.018, "b": 8.582, "c": 16.936, "beta": 104.74}, "sites": [["K", "8f", 0.1791, 0.0677, 0.0798], ["Hg", "4e", 0, 0.3021, 0.25], ["Hg", "4e", 0, 0.8196, 0.25], ["Sb", "8f", 0.1696, 0.4175, 0.5942], ["S", "8f", 0.0287, 0.2255, 0.8972], ["S", "8f", 0.1092, 0.256, 0.3971], ["S", "8f", 0.2359, 0.4976, 0.7339]], "relaxed_in": "r²SCAN+rVV10", "starting_structure": "a measured one from the Crystallography Open Database"}, "ground_state": {"method": "r²SCAN+rVV10", "program": "dft", "energy_above_hull_meV_per_atom": 1, "magnetic_order": "none"}, "notes_on_the_results": {"notes": ["Every transition is moved up by 0.60 eV, which makes the least direct gap 2.80 eV, as in HSE06. The band gap in HSE06 is 2.56 eV, and without phonons nothing is absorbed between the two.", "The transition across r²SCAN+rVV10's least direct gap, at a point near k = (0, 0.33, 0), is weak: its Kane energy 2|p|²/m is 0.55 eV, as a mean over polarisations. The first transition at that point whose mean Kane energy is 1 eV or more lies 1.20 eV higher.", "Some polarisation reaches 1 per μm at 2.80 eV, and at 3.02 eV all of them do, a spread of 0.22 eV. The first polarisation lies along b and the last at 34° from a, 90° apart.", "Up to 10 eV, the mean ε₂, smoothed, has peaks of 8.0 at 4.0 eV and 7.4 at 5.8 eV.", "Sunlight (AM1.5G) offers 5.5 mA/cm² above the band gap of 2.56 eV, of which a film 500 nm thick on a mirror, with no reflection at its front, absorbs 2.9 by direct transitions. With only the radiative loss of a perfect absorber with that gap, a film's efficiency would be 6.1%."]}, "run_times": {"this_property": ["HSE06 single point with band energies (24 atoms, 18 k-points, bands at 7 k-points): 51 s on 32 vCPUs (AMD EPYC).", "r²SCAN+rVV10 single point with independent-particle optics, 2 runs (24 atoms, 24 k-points): 32 s (1 k-point for the optics, 43 empty bands) and 8.2 min (114 empty bands) on 16 vCPUs (AMD EPYC).", "Together these used 2.8 vCPU-hours."]}}